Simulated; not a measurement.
{"reaction": "B(OMe)3 → BH(OMe)2 + HCHO", "what": "β-Hydride elimination from OMe in trimethoxyborane, in the gas", "ligands": {"OMe": "methoxo"}, "about": "Each species is calculated as one uncharged molecule in vacuum, in its lowest form found, whatever its form in a real solid, liquid or vapour. Molecules are chosen to fill series, and some have never been made.", "series": ["β-Hydride elimination from OMe in M(OMe)3, in the gas", "β-Hydride elimination from X in BX3, in the gas", "β-Hydride elimination from OMe in B(OMe)Z2, in the gas"], "method": {"program": "The DFT code, in Gaussian basis sets, with all electrons and scalar relativity (X2C).", "structures": "Shapes, conformers and spins were searched with the learned potential OrbMol-v2. The lowest few of each spin were then relaxed in PBE0-D3(BJ), which also gave the harmonic vibrations. That used x2c-TZVPPall on C and H, and the energies' basis on other atoms.", "energies": "Single points on those structures, each with a search for lower electronic states, in x2c-TZVPPall (quadruple zeta from K on) with added diffuse functions, and with no counterpoise correction. Open shells are unrestricted, and so is a singlet where that lowers it. Each species has the spin that is lowest in ωB97M-V, which is the main method. ωB97M(2) is a double hybrid.", "CCSD(T)": "On restricted Hartree–Fock orbitals, in x2c-TZVPPall, plus MP2's change on going to x2c-QZVPPall with added diffuse functions. Hf to Hg instead have cc-pwCVTZ-PP and cc-pwCVQZ-PP, with core potentials. The valence is correlated, with any shells just under it, and the rest is frozen. It isn't extrapolated to a complete basis.", "thermal_terms": "An ideal gas at 1 bar, of rigid rotors with PBE0-D3(BJ)'s unscaled harmonic vibrations. The entropy of modes under about 100 cm⁻¹ is damped by Grimme's formula. Only one conformer counts, so entropies and free energies of floppy molecules are rough. All the methods share these terms, and the spin–orbit shift.", "charges_and_bond_orders": "Intrinsic charges and spin populations come from the DFT code's own form of intrinsic atomic orbitals, and bond orders are Wiberg–Mayer indices in similar orbitals.", "spin_orbit_coupling": "Only degenerate radicals' first-order lowering is counted, from their PBE0 orbitals, or for a free atom from the DFT code's built-in PBE atom."}, "check_against_measurements": "This kind of step is unchecked, as the check had no such case. On 16 measured enthalpies of reductive elimination (of H2, CH4, SiH4 or a halogen, mostly from groups 13 and 14), ωB97M-V is off by a mean of 11 kJ/mol (3.7%), and passes the marks that were set beforehand.", "check_of_the_search": "Of 139 random reactions that were searched again, with 2.5 times the effort and other random starts, 0 of 263 species and 2 of 32 saddles came out over 4 kJ/mol lower. The largest fall in a barrier was 41 kJ/mol (13%). The reaction enthalpies moved by a mean of 0.1 kJ/mol (0.04%). That leaves out 1 whose repeat hadn't ended.", "products_less_reactants": {"enthalpy_at_298_K_kJ_per_mol": {"ωB97M-V": 209.6, "PBE0-D3(BJ)": 216.1, "r²SCAN-D4": 215.6, "ωB97M(2)": 206.2, "CCSD(T)": 206.6}, "agreement": "The 5 values agree on its sign. They span 10 kJ/mol, or 5% of ωB97M-V's.", "its_parts_kJ_per_mol": {"ωB97M-V electronic energy": 227.2, "spin–orbit shift": 0.0, "PBE0-D3(BJ) zero-point energy": -20.3, "heating to 298 K": 2.7}, "PBE0-D3(BJ)_entropy_at_298_K_J_per_mol_K": 166, "ωB97M-V_Gibbs_energy_at_1_bar_kJ_per_mol": {"298 K": 160, "500 K": 125, "700 K": 90}, "D3(BJ)_dispersion's_part_of_PBE0's_value_kJ_per_mol": 6.3}, "barrier": {"path": "One step, in the reactant's spin, in which a hydrogen moves from the ligand's β carbon to the centre, through a four-membered ring. No other mechanism was searched, and one may be faster.", "search": "It's the lowest found in 32 tries with the learned potential OrbMol-v2, refined in PBE0-D3(BJ). Only the potential's own saddle, which lies close by, was followed downhill to both sides.", "check_against_measurements": "This reaction counts as unchecked, as the check had too few cases like it. A check on 9 measured activation energies (of β-hydride elimination from alkyls of B, Al and Ga, and of the decay of SiH4, Si2H6 and GeH4) missed its marks, as only 5 gave a saddle in PBE0. With ωB97M-V added for such saddles, 9 of the same cases give one, and ωB97M-V is off by a mean of 10 kJ/mol (6.3%), and most on Si2H6, whose saddle lies under its products. Its changes between like molecules are 83% off, and too few are clear for a verdict.", "from_the_separate_reactants_to_the_saddle_without_tunnelling": {"enthalpy_at_298_K_kJ_per_mol": {"ωB97M-V": 310.0, "PBE0-D3(BJ)": 302.6, "r²SCAN-D4": 295.4, "ωB97M(2)": 314.2, "CCSD(T)": 316.3}, "agreement": "The 5 values agree on its sign. They span 21 kJ/mol, or 7% of ωB97M-V's.", "its_parts_kJ_per_mol": {"ωB97M-V electronic energy": 325.5, "spin–orbit shift": 0.0, "PBE0-D3(BJ) zero-point energy": -13.8, "heating to 298 K": -1.6}, "PBE0-D3(BJ)_entropy_at_298_K_J_per_mol_K": 2, "ωB97M-V_Gibbs_energy_at_1_bar_kJ_per_mol": {"298 K": 309, "500 K": 308, "700 K": 306}, "D3(BJ)_dispersion's_part_of_PBE0's_value_kJ_per_mol": -2.6}, "saddle_in_PBE0-D3(BJ)": {"imaginary_wavenumber_cm⁻¹": 641, "breaking": [{"bond": "C–H", "length_Å": 1.6, "order": 0.23}, {"bond": "B–O", "length_Å": 1.905, "order": 0.32}], "forming": [{"bond": "B–H", "length_Å": 1.284, "order": 0.6}], "moving_hydrogen's_intrinsic_charge_e": 0.04, "centre's_intrinsic_charge_e": 0.51, "atoms_Å": "B 0.000 0.000 0.000; C 2.330 0.555 0.289; O 1.158 0.543 -0.484; H 3.143 0.918 -0.338; H 2.586 -0.450 0.642; H 2.219 1.219 1.151; C -1.526 1.072 -1.475; O -1.162 -0.058 -0.705; H -2.437 0.823 -2.016; H -0.742 1.333 -2.189; H -1.717 1.931 -0.825; C -0.332 -0.195 1.955; O -0.375 1.003 1.576; H 0.514 -0.565 2.556; H -1.251 -0.795 2.037; H 0.157 -1.063 0.703"}}, "rates": {"method": "Transition-state theory for this one path, with no tunnelling or recrossing. It's capped where the step or its reverse would outrun the collisions of hard spheres 5 Å across. It's the forward rate alone, in the high-pressure limit, so a small molecule at a reactor's pressure can be far slower, and a surface far faster. The rates aren't checked against measurements, and an error of 10 kJ/mol changes one 8-fold at 300 °C. The methods share their entropies, whose error can be tenfold too, and isn't in the spread.", "200 °C": {"log10_of_the_rate_per_s": {"ωB97M-V": -21.0, "PBE0-D3(BJ)": -20.2, "r²SCAN-D4": -19.4, "ωB97M(2)": -21.5, "CCSD(T)": -21.7}, "spread_across_methods_in_powers_of_ten": 2.3, "in_ωB97M-V": {"set_by": "the saddle", "ΔH_kJ_per_mol": 310, "log10_of_the_prefactor_of_exp(−ΔH/RT)_per_s": 13.2}}, "300 °C": {"log10_of_the_rate_per_s": {"ωB97M-V": -14.9, "PBE0-D3(BJ)": -14.2, "r²SCAN-D4": -13.6, "ωB97M(2)": -15.3, "CCSD(T)": -15.5}, "spread_across_methods_in_powers_of_ten": 1.9, "in_ωB97M-V": {"set_by": "the saddle", "ΔH_kJ_per_mol": 309, "log10_of_the_prefactor_of_exp(−ΔH/RT)_per_s": 13.3}}, "400 °C": {"log10_of_the_rate_per_s": {"ωB97M-V": -10.6, "PBE0-D3(BJ)": -10.0, "r²SCAN-D4": -9.5, "ωB97M(2)": -10.9, "CCSD(T)": -11.1}, "spread_across_methods_in_powers_of_ten": 1.6, "in_ωB97M-V": {"set_by": "the saddle", "ΔH_kJ_per_mol": 309, "log10_of_the_prefactor_of_exp(−ΔH/RT)_per_s": 13.4}}}, "species": [{"species": "B(OMe)3", "name": "trimethoxyborane", "formula": "C3H9BO3", "spin": "singlet", "starts_relaxed": {"by the learned potential": 32, "by DFT, until clearly higher": 1}, "in_PBE0-D3(BJ)": {"bonds_to_the_centre": [{"ligand": "OMe", "count": 3, "distances_Å": {"B–O": 1.363}, "bond_order": 1.07, "relaxed_force_constant_N_per_m": 614, "ligand's_intrinsic_charge_e": -0.23}], "angles_degrees": {"O–B–O": [120]}, "centre's_charge_e": {"intrinsic": 0.69, "Bader": 2.38}, "dipole_moment_D": 0.0, "highest_filled_level_eV": -8.16, "orbital_gap_eV": 8.04, "zero_point_energy_kJ_per_mol": 350.1, "entropy_at_298_K_J_per_mol_K": 385, "strongest_harmonic_infrared_bands_[cm⁻¹,km/mol]": [[1087, 145], [1401, 933], [1523, 441], [3042, 162], [3111, 87]], "atoms_Å": "B 0.000 0.000 0.000; C 2.308 0.672 0.019; O 1.034 0.664 -0.589; H 2.973 1.254 -0.617; H 2.704 -0.341 0.121; H 2.270 1.127 1.011; C -1.433 0.675 -1.808; O -1.229 -0.006 -0.588; H -2.476 0.538 -2.091; H -0.791 0.276 -2.596; H -1.227 1.743 -1.704; C -0.875 -1.346 1.789; O 0.195 -0.658 1.177; H -0.497 -1.791 2.709; H -1.696 -0.668 2.029; H -1.259 -2.136 1.140"}}, {"species": "BH(OMe)2", "name": "dimethoxyborane", "formula": "C2H7BO2", "spin": "singlet", "starts_relaxed": {"by the learned potential": 32, "by DFT, until clearly higher": 2}, "in_PBE0-D3(BJ)": {"bonds_to_the_centre": [{"ligand": "H", "count": 1, "distances_Å": {"B–H": 1.198}, "bond_order": 0.94, "relaxed_force_constant_N_per_m": 370, "ligand's_intrinsic_charge_e": -0.02}, {"ligand": "OMe", "count": 2, "distances_Å": {"B–O": 1.351}, "bond_order": 1.16, "relaxed_force_constant_N_per_m": 654, "ligand's_intrinsic_charge_e": -0.2}], "angles_degrees": {"H–B–O": [118, 122], "O–B–O": [120]}, "centre's_charge_e": {"intrinsic": 0.42, "Bader": 2.21}, "dipole_moment_D": 1.54, "highest_filled_level_eV": -8.3, "orbital_gap_eV": 8.2, "zero_point_energy_kJ_per_mol": 259.8, "entropy_at_298_K_J_per_mol_K": 333, "strongest_harmonic_infrared_bands_[cm⁻¹,km/mol]": [[1307, 96], [1404, 476], [1527, 256], [2612, 137], [3041, 100]], "atoms_Å": "B 0.000 0.000 0.000; H -0.447 -0.685 -0.876; C 0.597 0.243 2.313; O 0.078 -0.524 1.243; H 0.003 1.145 2.475; H 1.630 0.540 2.118; H 0.564 -0.377 3.207; C 0.353 1.840 -1.519; O 0.421 1.268 -0.233; H -0.272 2.734 -1.482; H 1.356 2.128 -1.838; H -0.067 1.142 -2.247"}}, {"species": "HCHO", "name": "formaldehyde", "formula": "CH2O", "smiles": "C=O", "spin": "singlet"}], "run_times": ["search over shapes, conformers and spins, with the learned potential OrbMol-v2, 3 runs (4 to 16 atoms): 12 to 51 s each on 4 vCPUs (AMD EPYC, Intel Xeon).", "PBE0-D3(BJ) relaxations and vibrations, in the DFT code (16 atoms): 41 s on 8 vCPUs (AMD EPYC).", "single points in four functionals, with PBE0's charges and bond orders, in the DFT code, 2 runs (16 atoms): 38 to 39 s each on 8 vCPUs (AMD EPYC).", "PBE0-D3(BJ) relaxations and vibrations, in the DFT code, 2 runs (4 to 12 atoms): 8 to 37 s each on 4 vCPUs (AMD EPYC).", "single points in four functionals, with PBE0's charges and bond orders, in the DFT code, 2 runs (4 to 12 atoms): 11 to 38 s each on 4 vCPUs (AMD EPYC).", "CCSD(T) in a triple-zeta basis, and MP2 in a quadruple-zeta one, in the DFT code, 2 runs (16 atoms): 62 to 63 s each on 16 vCPUs (AMD EPYC).", "CCSD(T) in a triple-zeta basis, and MP2 in a quadruple-zeta one, in the DFT code (12 atoms): 26 s on 8 vCPUs (AMD EPYC).", "CCSD(T) in a triple-zeta basis, and MP2 in a quadruple-zeta one, in the DFT code (4 atoms): 4 s on 4 vCPUs (AMD EPYC).", "search for the saddle point, with the learned potential OrbMol-v2 (16 atoms): 205 s on 4 vCPUs (AMD EPYC).", "PBE0-D3(BJ) saddle search and vibrations, in the DFT code (16 atoms): 37 s on 8 vCPUs (AMD EPYC)."]}